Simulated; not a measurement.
{"material": "amorphous SiO₂/largely crystalline HfO₂ with an oxide layer of 50% Tc and 50% Y, at 3.6×10¹⁴ cations/cm²", "family": "thinner and thicker dipole layers between amorphous silica and largely crystalline hafnia", "design": {"dopant": "Tc", "codopant": "Y", "share": 50, "cations": 4}, "added_cations_1e14_per_cm2": {"Tc": 1.81, "Y": 1.81}, "method": "Learned potentials made this structure. NEP89 quenched the two films, and PET-MAD relaxed them, and then, with every mass set to 25 u, melted the middle of the stack at 5000 K, held it at 3200 K for 4.5 ps, cooled it to 1400 K in 9 ps and then to 100 K, and relaxed it. r²SCAN at 500 eV (PAW, Γ point, dipole correction) then relaxed it for up to 12 steps, towards 0.12 eV/Å. Atoms tagged 0 stayed where the potentials put them, and those tagged 2 moved as one body. The undoped stacks' and crystalline oxides' values were calculated beforehand in the DFT code, with the same PAW files. A threshold shift is the vacuum step of a blank, which is the same stack with a layer of HfO₂, less this stack's. In trials with Tc alone, at eight cations a cell, no chain of bonds joined the silica to the hafnia in 8 of 11 cells. The shift of such a cell is that of two separate faces with the oxide between them, and not of a bonded gate stack. The blank's layer has as many cations as this one. What HSE06 adds to the blank is taken from a blank with eight. No cell was tested for whether bonds still join the silica to the hafnia.", "check_against_measurements": "At this dose the method failed its check. With La, Al and Y, mean shifts from the blank were 0.165 V off, where predicting no shift gives 0.166, though the three came out in the measured order. From the stack with no layer, which wasn't the check's zero, they were 0.05 V off. The measured values were interpolated or scaled from other doses, and the other elements and quantities are unchecked at this one. No measured shift was compared for Tc. Measured with Y alone, in other stacks: −0.14 V for 0.1 nm of its oxide, and −0.22 V for 0.7 nm (Zheng et al., IEEE Transactions on Electron Devices, 2022).", "limits": "There is no silicon channel, gate metal or fixed charge, and the layer was put at the interface by hand. The potentials have no explicit long-range electrostatics. PET-MAD's energies favour large dipoles more than r²SCAN's do, so it probably exaggerates differences between layers. The slab's free faces can set its gap. The melt's height is fixed by an assumed volume for each oxide, which the added thickness mostly repeats.", "note": "This is one small glass. Its step scatters from glass to glass by 0.6 to 1.2 V, depending on the layer, so only the mean of many is a prediction. A state's shares are as the DFT code divides it among the atoms, and another division would give other shares.", "zero_of_the_shifts": "The blank only adds HfO₂ to HfO₂, which should shift nothing, yet its vacuum step lies 0.21 ± 0.05 V from that of the stack with no layer, for an unknown cause. So the zero of these shifts is unsure by about that much, and those from the blank were mostly more negative than the measured ones.", "threshold_shift_of_all_cells_V": {"mean": -0.266, "standard_error": 0.083, "cells": 114, "mean_from_the_stack_with_no_layer": -0.044}, "r2SCAN": {"vacuum_step_hafnia_less_silica_eV": -2.573, "slab_gap_eV": 0.834, "highest_filled_state_shares": {"Si": 0.04, "O": 0.95, "Hf": 0.0, "Tc": 0.0, "Y": 0.01}, "lowest_empty_state_shares": {"Si": 0.0, "O": 0.49, "Hf": 0.02, "Tc": 0.49, "Y": 0.0}, "threshold_shift_V": 0.881, "largest_force_left_eV_per_angstrom": 0.094, "dopants": {"Tc": {"effective_coordination_number": 4.01, "oxygen_bond_angstrom": 1.737, "share_of_its_oxygens_on_Si": 0.11, "share_of_its_oxygens_on_Hf": 0.67}, "Y": {"effective_coordination_number": 4.64, "oxygen_bond_angstrom": 2.205, "share_of_its_oxygens_on_Si": 0.36, "share_of_its_oxygens_on_Hf": 0.64}}, "Si_O_Si_bridges": 43, "oxygens_on_one_Si": 10, "O_O_bonds": 0}, "structure_from_the_learned_potentials": {"cell_angstrom": [10.5, 10.5, 29.0], "elements": "Si Si O O O Si O Si Si O O Si O O Si O O O O O O Si O O Si Si Si Si O O O Si O O O O Si O Si O O O O O Si O O O Si O O Si O Si O O Si O O O Si O Si O O O O O Si O Si O Hf O Hf O O O O O O O O O Hf Hf Hf Hf O O O O O O O Hf Hf Hf O O O O O Hf Hf O O O O Hf O Hf O O O Hf O Hf Hf O Hf O O Hf O O O O Hf Hf Hf O Hf O O O O O Hf O Hf O O O O Tc O O O O O O O O Tc O Y Y", "tags": "11010011101110000100101101000010011000100000001101111100010111110011101111111111112121212122211211222122222122221212212212121221212111212111122211111111111111", "positions_angstrom": [[8.402, 6.897, 13.991], [5.701, 7.48, 9.7], [6.332, 1.3, 5.338], [1.298, 2.088, 14.843], [5.314, 8.679, 8.545], [4.929, 1.329, 6.191], [4.898, 1.664, 11.925], [8.442, 2.985, 10.396], [2.54, 9.563, 12.587], [9.841, 3.925, 7.065], [7.245, 2.728, 11.497], [10.171, 8.833, 12.548], [3.749, 5.524, 14.483], [1.359, 10.039, 5.584], [8.41, 9.022, 7.532], [3.289, 8.158, 5.765], [5.456, 6.79, 6.561], [1.227, 3.209, 11.736], [3.045, 9.826, 7.777], [9.927, 9.384, 7.103], [4.403, 6.541, 10.138], [8.284, 3.799, 7.526], [3.023, 2.452, 10.117], [6.92, 0.128, 11.073], [10.483, 0.13, 6.23], [1.156, 9.191, 14.964], [7.74, 1.018, 6.112], [6.879, 6.454, 7.256], [4.402, 2.863, 6.272], [0.426, 1.409, 7.1], [2.475, 0.52, 11.842], [3.821, 6.833, 6.544], [3.861, 0.31, 5.501], [7.309, 2.972, 14.985], [5.039, 7.565, 15.862], [8.003, 7.577, 6.927], [0.567, 2.962, 7.491], [3.082, 6.84, 8.022], [1.716, 3.422, 10.202], [7.867, 2.301, 7.099], [8.279, 9.181, 9.124], [9.19, 0.723, 5.358], [6.716, 6.516, 8.875], [3.444, 5.372, 5.917], [4.472, 10.071, 8.551], [1.948, 3.514, 6.917], [1.546, 7.598, 15.057], [4.23, 0.079, 10.031], [2.856, 9.693, 6.147], [0.483, 7.643, 17.882], [9.456, 4.017, 11.144], [3.363, 5.748, 9.204], [6.396, 7.986, 11.01], [8.47, 3.87, 14.422], [8.104, 3.951, 9.118], [0.556, 2.949, 9.109], [3.469, 4.04, 6.867], [3.93, 8.828, 12.436], [7.447, 10.14, 6.894], [9.493, 3.011, 13.448], [6.496, 1.41, 12.062], [0.475, 5.139, 13.318], [10.435, 3.891, 12.429], [1.224, 8.698, 12.065], [3.98, 4.497, 8.372], [5.157, 0.792, 7.725], [2.127, 5.007, 9.981], [8.825, 1.405, 9.946], [3.634, 1.228, 10.988], [7.414, 4.981, 6.831], [8.38, 10.342, 10.331], [9.365, 9.774, 11.488], [0.569, 5.906, 15.124], [7.937, 9.994, 18.919], [7.409, 1.267, 19.477], [5.874, 2.791, 19.996], [7.128, 2.126, 17.667], [0.324, 4.793, 18.755], [7.793, 4.795, 18.831], [10.294, 9.454, 14.069], [0.076, 10.101, 18.899], [9.261, 2.183, 19.9], [2.268, 9.575, 23.654], [6.806, 0.727, 13.517], [2.265, 2.891, 22.128], [4.051, 1.643, 19.491], [5.765, 8.14, 22.134], [7.271, 1.01, 15.624], [4.016, 6.736, 21.648], [4.064, 3.13, 18.113], [9.267, 9.571, 23.659], [7.515, 9.258, 21.841], [2.265, 1.515, 23.601], [9.24, 7.51, 19.937], [5.778, 7.948, 20.014], [4.018, 0.226, 23.226], [9.187, 8.92, 17.752], [0.564, 1.406, 19.518], [2.266, 6.765, 23.604], [0.516, 9.258, 21.838], [0.519, 6.737, 21.647], [9.371, 6.891, 15.318], [0.516, 4.008, 21.836], [5.766, 2.892, 22.128], [7.517, 0.224, 23.227], [2.264, 4.323, 23.655], [7.514, 6.738, 21.648], [5.486, 0.334, 19.233], [4.015, 1.487, 21.644], [7.516, 5.475, 23.227], [0.518, 1.486, 21.643], [9.266, 2.891, 22.128], [9.634, 4.218, 15.618], [5.767, 4.32, 23.657], [7.575, 7.642, 17.806], [4.016, 5.475, 23.229], [7.517, 1.487, 21.644], [7.365, 6.598, 19.479], [0.517, 5.474, 23.226], [9.266, 6.762, 23.601], [0.556, 6.528, 19.556], [4.016, 4.009, 21.84], [2.175, 2.763, 19.989], [9.266, 8.141, 22.132], [2.124, 8.038, 19.995], [4.019, 9.261, 21.837], [9.266, 1.511, 23.597], [1.043, 9.788, 16.453], [2.267, 8.141, 22.131], [1.916, 9.184, 18.188], [0.517, 0.226, 23.224], [2.521, 0.394, 19.069], [4.004, 6.963, 19.486], [8.313, 9.91, 16.304], [5.765, 9.569, 23.662], [5.651, 0.208, 16.193], [9.267, 4.321, 23.655], [2.531, 5.561, 19.669], [6.182, 3.884, 18.194], [9.444, 1.748, 16.154], [2.186, 4.159, 18.296], [5.767, 1.509, 23.595], [7.517, 4.009, 21.838], [5.763, 6.76, 23.603], [5.8, 4.869, 16.309], [4.495, 5.964, 15.918], [3.809, 8.429, 18.059], [8.054, 5.288, 13.773], [1.439, 4.413, 16.313], [7.08, 7.752, 14.102], [2.347, 9.921, 14.17], [1.012, 2.342, 17.676], [5.425, 5.629, 19.039], [9.341, 7.445, 12.732], [0.34, 2.744, 16.019], [3.357, 5.845, 17.262], [5.996, 8.995, 12.772], [5.924, 9.252, 17.715]]}, "structure_after_r2SCAN": {"cell_angstrom": [10.5, 10.5, 29.0], "elements": "Si Si O O O Si O Si Si O O Si O O Si O O O O O O Si O O Si Si Si Si O O O Si O O O O Si O Si O O O O O Si O O O Si O O Si O Si O O Si O O O Si O Si O O O O O Si O Si O Hf O Hf O O O O O O O O O Hf Hf Hf Hf O O O O O O O Hf Hf Hf O O O O O Hf Hf O O O O Hf O Hf O O O Hf O Hf Hf O Hf O O Hf O O O O Hf Hf Hf O Hf O O O O O Hf O Hf O O O O Tc O O O O O O O O Tc O Y Y", "tags": "11010011101110000100101101000010011000100000001101111100010111110011101111111111112121212122211211222122222122221212212212121221212111212111122211111111111111", "positions_angstrom": [[8.105, 6.906, 13.888], [5.688, 7.473, 9.682], [6.332, 1.3, 5.338], [1.043, 2.085, 14.891], [5.314, 8.679, 8.545], [4.929, 1.329, 6.191], [4.777, 1.623, 11.937], [8.361, 2.974, 10.385], [2.367, 9.52, 12.537], [9.841, 3.925, 7.065], [7.143, 2.725, 11.476], [9.982, 8.87, 12.551], [3.251, 5.709, 14.405], [1.359, 10.039, 5.584], [8.41, 9.022, 7.532], [3.289, 8.158, 5.765], [5.456, 6.79, 6.561], [1.159, 3.273, 11.758], [3.045, 9.826, 7.777], [9.927, 9.384, 7.103], [4.406, 6.526, 10.133], [8.284, 3.799, 7.526], [2.964, 2.455, 10.146], [6.812, 0.149, 11.005], [10.483, 0.13, 6.23], [0.959, 9.27, 14.948], [7.74, 1.018, 6.112], [6.879, 6.454, 7.256], [4.402, 2.863, 6.272], [0.426, 1.409, 7.1], [2.342, 0.476, 11.787], [3.821, 6.833, 6.544], [3.861, 0.31, 5.501], [6.994, 3.039, 14.797], [4.581, 7.671, 15.856], [8.003, 7.577, 6.927], [0.567, 2.962, 7.491], [3.082, 6.84, 8.022], [1.677, 3.446, 10.215], [7.867, 2.301, 7.099], [8.279, 9.181, 9.124], [9.19, 0.723, 5.358], [6.716, 6.516, 8.875], [3.444, 5.372, 5.917], [4.472, 10.071, 8.551], [1.948, 3.514, 6.917], [1.224, 7.664, 15.16], [4.175, 0.065, 10.03], [2.856, 9.693, 6.147], [-0.132, 7.866, 17.873], [9.358, 3.998, 11.155], [3.358, 5.746, 9.198], [6.377, 8.001, 10.993], [8.202, 3.908, 14.278], [8.104, 3.951, 9.118], [0.556, 2.949, 9.109], [3.469, 4.04, 6.867], [3.74, 8.767, 12.356], [7.447, 10.14, 6.894], [9.373, 3.036, 13.46], [6.38, 1.404, 12.009], [0.274, 5.201, 13.31], [10.335, 3.912, 12.424], [1.026, 8.67, 12.076], [3.98, 4.497, 8.372], [5.157, 0.792, 7.725], [2.114, 5.016, 9.98], [8.751, 1.415, 9.929], [3.528, 1.193, 10.974], [7.414, 4.981, 6.831], [8.292, 10.358, 10.302], [9.238, 9.849, 11.506], [0.238, 5.972, 15.103], [7.256, 10.125, 18.922], [6.769, 1.417, 19.434], [5.232, 2.932, 19.969], [6.579, 2.298, 17.621], [-0.272, 5.003, 18.586], [7.146, 4.922, 18.859], [10.1, 9.521, 14.058], [-0.564, 10.306, 18.782], [8.612, 2.331, 19.888], [1.608, 9.706, 23.629], [6.662, 0.706, 13.468], [1.606, 3.022, 22.104], [3.406, 1.793, 19.478], [5.106, 8.271, 22.109], [6.847, 1.105, 15.537], [3.357, 6.868, 21.623], [3.443, 3.257, 18.087], [8.608, 9.702, 23.634], [6.856, 9.39, 21.816], [1.606, 1.646, 23.576], [8.596, 7.66, 19.888], [5.134, 8.088, 20.008], [3.359, 0.357, 23.201], [8.532, 9.019, 17.816], [-0.083, 1.562, 19.51], [1.607, 6.896, 23.579], [-0.143, 9.39, 21.813], [-0.14, 6.869, 21.622], [9.016, 6.88, 15.251], [-0.144, 4.14, 21.811], [5.107, 3.023, 22.104], [6.858, 0.356, 23.202], [1.604, 4.455, 23.63], [6.855, 6.87, 21.623], [4.825, 0.516, 19.107], [3.356, 1.619, 21.62], [6.857, 5.606, 23.202], [-0.141, 1.618, 21.618], [8.607, 3.022, 22.103], [9.254, 4.265, 15.568], [5.108, 4.451, 23.633], [6.909, 7.763, 17.776], [3.356, 5.606, 23.204], [6.858, 1.618, 21.619], [6.702, 6.735, 19.454], [-0.142, 5.606, 23.201], [8.607, 6.893, 23.576], [-0.062, 6.687, 19.506], [3.357, 4.14, 21.815], [1.519, 2.948, 19.957], [8.607, 8.272, 22.108], [1.492, 8.168, 19.985], [3.36, 9.392, 21.812], [8.607, 1.642, 23.572], [0.896, 9.999, 16.379], [1.608, 8.272, 22.106], [1.318, 9.371, 18.196], [-0.142, 0.357, 23.2], [1.858, 0.534, 19.197], [3.379, 7.125, 19.463], [7.882, 10.046, 16.302], [5.106, 9.7, 23.638], [5.207, 0.315, 16.058], [8.608, 4.453, 23.631], [1.903, 5.72, 19.601], [5.563, 4.017, 18.159], [9.056, 1.752, 15.884], [1.585, 4.295, 18.256], [5.108, 1.64, 23.571], [6.858, 4.14, 21.814], [5.104, 6.891, 23.578], [5.199, 4.925, 16.252], [3.954, 6.097, 15.87], [3.201, 8.584, 18.056], [7.831, 5.3, 13.57], [1.058, 4.397, 16.211], [6.758, 7.711, 14.039], [2.192, 9.88, 14.121], [0.419, 2.45, 17.657], [4.783, 5.794, 18.946], [9.101, 7.515, 12.715], [-0.059, 2.756, 15.926], [2.774, 5.996, 17.166], [5.794, 9.011, 12.68], [5.279, 9.398, 17.628]]}, "run_times": ["melt and quench of 2 cells with the learned potential PET-MAD, 64 runs (158 atoms): 2,080 to 5,128 s each on 4 vCPUs (AMD EPYC, Intel Xeon).", "r²SCAN relaxation, 128 runs (158 atoms): 125 to 677 s each on 16 vCPUs (AMD EPYC, Intel Xeon).", "HSE06 single point, 3 runs (158 atoms): 720 to 1,061 s each on 16 vCPUs (AMD EPYC)."]}